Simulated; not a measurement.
{"formula": "Ba(IO3)2·H2O", "space_group": "C2/c", "property": "the elastic constants, and the bulk, shear and Young's moduli, in a hybrid", "method": {"name": "small strains in a hybrid, starting from the crystal as relaxed in r²SCAN0", "program": "dft", "run_in": "r²SCAN0", "in_general": "The crystal is strained slightly along each independent direction, in the hybrid that relaxed it and its own magnetic order. Each cell's atoms are relaxed on a coarse k-mesh, and r²SCAN's change of stress on a fine one corrects for that, except in a magnetic or correlated insulator, or where a strain nearly closes r²SCAN's gap. The moduli are Hill's means at 0 K. The DFT code relaxes the crystal and each strained cell's atoms, and gives the stresses. Our own scripts combine them and fit the constants."}, "values": {"bulk_modulus_in_GPa": null, "shear_modulus_in_GPa": null, "Young's_modulus_in_GPa": null}, "structure": {"cell": {"a": 13.15, "b": 8.018, "c": 8.958, "beta": 131.24}, "sites": [["Ba", "4e", 0, 0.1408, 0.25], ["H", "8f", 0.0322, 0.2623, 0.8622], ["I", "8f", 0.1857, 0.4641, 0.6967], ["O", "4e", 0, 0.8062, 0.25], ["O", "8f", 0.087, 0.3473, 0.0924], ["O", "8f", 0.1484, 0.0486, 0.6345], ["O", "8f", 0.1841, 0.4071, 0.5022]], "relaxed_in": "r²SCAN0", "starting_structure": "a measured one from the Crystallography Open Database"}, "notes_on_the_results": {"notes": ["There are no elastic constants in r²SCAN0. The strained cells are first relaxed in r²SCAN, from r²SCAN0's structure. There a strain of about 1% moves atoms by up to 0.31 Å, too far for the stresses to be taken as linear in it. So in that functional, and at that lattice, the crystal is very soft along that motion, or unstable. Atoms of the site O1 move furthest, one of them roughly along [101], under the strain ε₂ = +1%, ε₄ = −1.5% (x along a and y in the plane of a and b)."]}, "run_times": {"this_calculation": ["r²SCAN relaxation in a fixed cell for the elastic constants, 9 runs (24 atoms, 60 k-points): from 14 s (7 steps) to 60 s (9 steps) on 16 vCPUs, summing to 5.4 min."]}}